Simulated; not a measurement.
{"formula": "LiCuThSe3", "space_group": "Cmcm", "property": "Bader charges", "method": {"name": "r²SCAN, with Bader's analysis of the density", "program": "our DFT code", "known_error": "In our tests on over 100 crystals, our DFT code's and VASP's mean charges of an element differed by 0.01 e in the median, and by about 0.3 e at most, in perchlorates, where our DFT code's match a calculation with all the electrons."}, "notes": ["A Bader charge is not an oxidation state: in a salt it's usually smaller, and in an alloy it also counts how the atoms share the space.", "Our own script averages the atoms' charges, and gives any maximum of the density on a bond between two like atoms of a non-metal or metalloid to those atoms.", "The values leave out spin–orbit coupling.", "The remaining notes are on the crystal's structure and ground state.", "r²SCAN puts Cu's and Ag's filled d levels too high, so such a compound's gap is typically 0.6 to 1.1 eV too narrow, and can close."], "structure": {"cell": {"a": 4.078, "b": 13.017, "c": 10.896}, "sites": [["Li", "4c", 0, 0.2292, 0.25], ["Cu", "4c", 0, 0.5214, 0.25], ["Th", "4a", 0, 0, 0], ["Se", "4c", 0, 0.9107, 0.25], ["Se", "8f", 0, 0.3571, 0.5811]], "relaxed_in": "r²SCAN", "starting_structure": "a calculated one from the Open Quantum Materials Database"}, "values": {"mean_charges_e": {"Li": 0.93, "Cu": 0.26, "Th": 2.19, "Se": -1.13}, "mean_basin_volumes_Å3": {"Li": 4.8, "Cu": 14.6, "Th": 21.4, "Se": 34.6}}, "ground_state": {"method": "r²SCAN", "program": "our DFT code", "energy_above_hull_meV_per_atom": 38, "magnetic_order": "none"}, "notes_on_the_results": {"notes": ["The remaining notes are on the crystal's structure and ground state.", "Another structure of this formula, one from our own calculations in space group Cmcm too but with its atoms arranged differently, lies 35 meV per atom below the crystal."]}, "run_times": {"this_property": ["Our DFT code, r²SCAN single point with Bader charges (12 atoms, 162 k-points): 75 s on 4 vCPUs (Intel Xeon)."]}}